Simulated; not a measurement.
{"formula": "La3MgAg2", "space_group": "P4/mmm", "property": "optical response and colour of a metal", "method": {"name": "r²SCAN", "program": "dft", "known_error": "In our tests on 21 metals, its reflectance near 633 nm missed the measured one by 4 percentage points in the median, but by 19 to 28 in copper, TiN and AuAl₂, and in an earlier test by 38 in VN."}, "notes": ["The spectrum is that of independent particles, without local fields or spin–orbit coupling. The free electrons' damping isn't calculated, but taken as 0.1 eV. The transitions between bands are smeared by 0.1 eV, and their lifetimes, which would smooth peaks and dips, are left out.", "A reflectance is a flat surface's at normal incidence, and the colour is that of its mirror reflection in daylight. They and ε are means over polarisations. The film is free-standing and has that mean ε, and the sunlight is AM1.5G. The sphere is far smaller than the wavelength, and a value for a range is a mean over photon energy. The dip is the lowest clear local minimum from 390 to 750 nm, and its place is only rough.", "r²SCAN puts the filled d bands of Ag too high, so any transitions from them begin too low, in a true metal by some tenths of an eV. These are the figures of the magnetic order that is given, and can change much with that order. The plasma energy and colour can be far off if the moments are false. r²SCAN misplaces the f levels of La, so the transitions from or to them are unreliable.", "The lowest plasmon is taken as the first energy at which ε₁ rises through zero with an ε₂ under 2, or under 5 if that zero is sharp. The strongest peak of energy loss can lie far higher. Over 8 eV ε₁ often grazes zero, so the plasmon can be many eV wide, and another zero could have counted. Its energy hasn't been tested against measurement."], "caution": "The crystal's structure or ground state is in some doubt; see the notes after the results.", "values": {"unscreened_plasma_energy_of_free_electrons_eV": 3.83, "least_unscreened_plasma_energy_over_polarisations_eV": 3.63, "polarisation_of_plasmon_and_onset": "none, as they are those of the mean ε", "lowest_plasmon_eV": 10.45, "interband_onset_eV": null, "reflectance_percent": {"450 nm": 47, "550 nm": 54, "633 nm": 56, "650 nm": 57}, "permittivity_at_633_nm": {"ε1": -5.0, "ε2": 14}, "dip_in_reflectance": {"wavelength_nm": 570, "reflectance_percent": 52}, "interband_ε2": {"0.5 eV": 61, "0.75 eV": 35, "1 eV": 25, "1.25 eV": 25, "1.5 eV": 23, "2 eV": 13, "3 eV": 8.5, "5 eV": 3.9}, "plasmonic_quality_−ε1/ε2_at_633_nm": 0.37, "colour_CIELAB": {"L*": 79, "a*": -5, "b*": 6, "C*": 8}, "sunlight_absorbed_by_an_opaque_piece_percent": 40, "daylight_through_a_10_nm_film_percent": 31, "width_of_hyperbolic_range_eV": 0.0, "absorption_of_a_small_sphere_in_water_um2_per_um3": {"400 to 700 nm": 25, "700 to 1350 nm": 6.2}, "mean_interband_ε2_from_800_to_2500_nm": 31}, "structure": {"cell": {"a": 3.873, "c": 11.596}, "sites": [["La", "1a", 0, 0, 0], ["La", "2g", 0, 0, 0.3216], ["Mg", "1d", 0.5, 0.5, 0.5], ["Ag", "2h", 0.5, 0.5, 0.166]], "relaxed_in": "r²SCAN", "starting_structure": "a calculated one from the Alexandria database"}, "ground_state": {"method": "r²SCAN", "program": "dft", "energy_above_hull_meV_per_atom": 17, "magnetic_order": "ferromagnetic", "kind_of_order_is_decided_in_this_method": false}, "notes_on_the_results": {"notes": ["The free electrons' plasma energy is 3.83 eV (3.9 across c and 3.6 along c). The mean ε₁ first rises through zero at 4.87 eV, but with an ε₂ of 3.8 that is too damped to count as a plasmon. With such a loss a zero counts only if its width is under a fifth of its energy, and this one's width is 1.24 eV. The lowest zero that is sharp, or has little loss, is the plasmon at 10.45 eV.", "Up to 8 eV, the mean ε₂ of the transitions between bands has a local peak of 6.7 at 5.3 eV. It is already over 1 at 0.3 eV, the lowest energy that is looked at, so no onset is given. A clear window, in which it stays under 1 just above the plasmon, is looked for only where the plasmon lies under 5 eV.", "Between 0.5 and 5 eV, a small sphere of it in water absorbs with its most prominent peak at 4.60 eV, where its cross-section for each volume is 86 μm² per μm³ and ε is −1.1 + 4.3i. The sphere's plasmon needs ε₁ near −3.5 and a small ε₂.", "From 5.22 eV to 5.31 eV, ε₁ is negative for one polarisation and positive for another. But to count as hyperbolic it has to be larger in size than ε₂ in both, and no such range is 0.05 eV wide. Within that stretch it comes nearest at 5.25 eV, where ε is 0.66 + 6.7i across c and −0.59 + 6.9i along c.", "The remaining notes are on the crystal's structure and ground state.", "The magnetic order is undecided, since the lowest states are too close to rank with confidence. DFT often gives a metal weak moments that the real one lacks, so this one's may not be real."]}, "run_times": {"this_property": ["r²SCAN single point with independent-particle optics (6 atoms, 486 k-points, 127 bands, k·p interpolation between the k-points, spin-polarised): 2.6 min on 4 vCPUs (AMD EPYC)."]}}